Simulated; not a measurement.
{"formula": "LiICl4", "space_group": "P2_1/c", "property": "refractive index and optical absorption", "method": {"name": "r²SCAN+rVV10 by independent particles, moved to HSE06's gap, without excitons, local fields, phonons or spin–orbit coupling", "program": "dft", "known_error": "In our tests on 54 crystals with direct gaps over 1.2 eV, it missed the refractive index measured below the gap by 3% on average, while Abbe numbers were about a quarter too high, and absorption near the edge was often only half the measured."}, "notes": ["Local fields would lower the index and the absorption most for light polarised perpendicular to its layers. In our tests on four layered semiconductors, that index less the one within the layers was 0.2 to 0.6 too high, so a large birefringence may be half the real one, and a small one many times too small or of the wrong sign. If p, d or f levels of I form a band edge, spin–orbit coupling mixes them, which can brighten a weak or forbidden transition, though not one that parity forbids, and can shrink the spread between polarisations.", "The onsets share the error of HSE06's gap. In our tests on 150 semiconductors to which it gave 1 to 4 eV, HSE06 missed the measured gap by 0.3 eV on average, and was up to about 1 eV too narrow in ionic ones.", "Coordinates of k are in the reciprocal axes of the conventional cell.", "The remaining notes are on the crystal's structure and ground state.", "The gap of a halide in r²SCAN+rVV10 is typically 25 to 35% too narrow, by our tests."], "caution": "The crystal's structure or ground state is in some doubt; see the notes after the results.", "structure": {"cell": {"a": 6.989, "b": 4.024, "c": 11.311, "beta": 107.21}, "sites": [["Li", "2a", 0, 0, 0], ["I", "2d", 0.5, 0, 0.5], ["Cl", "4e", 0.1708, 0.2779, 0.8637], ["Cl", "4e", 0.3108, 0.7522, 0.1364]], "relaxed_in": "r²SCAN+rVV10", "starting_structure": "a calculated one from the Alexandria database"}, "values": {"refractive_index_at_long_wavelengths": 2.17, "electronic_permittivity": 4.7, "refractive_index_at_589_nm": 2.3, "refractive_index_at_589_nm_by_polarisation": {"along b": 1.97, "nearly perpendicular to the ab plane": 2.29, "at 4° from a": 2.61}, "birefringence_at_long_wavelengths": 0.531, "birefringence_at_589_nm": 0.643, "abbe_number": 11, "onset_of_direct_absorption_at_1_per_μm_eV": 3.43, "onset_above_band_gap_eV": 0.27, "onset_of_direct_absorption_at_10_per_μm_eV": 3.88, "direct_absorption_at_589_nm_per_μm": 0, "efficiency_of_an_ideal_solar_cell_0.5_μm_thick_by_direct_absorption_percent": 1.5}, "ground_state": {"method": "r²SCAN+rVV10", "program": "dft", "energy_above_hull_meV_per_atom": 34, "magnetic_order": "none"}, "notes_on_the_results": {"notes": ["Every transition is moved up by 0.82 eV, which makes the least direct gap 3.29 eV, as in HSE06. The band gap in HSE06 is 3.16 eV, and without phonons nothing is absorbed between the two.", "The transition across r²SCAN+rVV10's least direct gap, at a point near k = (0, 0.17, 0), is forbidden or nearly so: its Kane energy 2|p|²/m is under 0.01 eV. The first transition at that point whose mean Kane energy is 1 eV or more lies 0.72 eV higher.", "Some polarisation reaches 1 per μm at 3.38 eV, and at 3.50 eV all of them do, a spread of 0.12 eV. The first polarisation lies at 34° from c and the last at 24° from a, 84° apart.", "Up to 10 eV, the mean ε₂, smoothed by 0.1 eV, has peaks of 12 at 4.5 eV and 5.7 at 5.9 eV.", "Sunlight (AM1.5G) offers 1.2 mA/cm² above the band gap of 3.16 eV, of which a film 500 nm thick on a mirror, with no reflection at its front, absorbs 0.6 by direct transitions. With only the radiative loss of a perfect absorber with that gap, a film's efficiency would be 1.5%.", "The remaining notes are on the crystal's structure and ground state.", "The crystal's relaxation moved far from the starting structure.", "Another structure of this formula, one built by analogy with a form of KICl₄, in space group P2_1/c too but with its atoms arranged differently, lies 17 meV per atom below the crystal."]}, "run_times": {"this_property": ["HSE06 single point with band energies (12 atoms, 32 k-points, bands at 9 k-points): 30 s on 16 vCPUs (Intel Xeon).", "r²SCAN+rVV10 single point with independent-particle optics (12 atoms, 60 k-points, 104 bands, k·p interpolation between the k-points): 84 s on 4 vCPUs (Intel Xeon).", "r²SCAN+rVV10 single point with independent-particle optics (12 atoms, 60 k-points, 1 k-point for the optics, 22 empty bands): 48 s on 4 vCPUs (Intel Xeon).", "Together these used 17 vCPU-minutes."]}}